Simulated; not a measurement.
{"formula": "La3SbPN", "space_group": "P2_1/m", "property": "optical response and colour of a metal", "method": {"name": "r²SCAN+rVV10", "program": "dft", "known_error": "In our tests on 21 metals, its reflectance near 633 nm missed the measured one by 4 percentage points in the median, but by 19 to 28 in copper, TiN and AuAl₂, and in an earlier test by 38 in VN."}, "notes": ["The spectrum is that of independent particles, without local fields or spin–orbit coupling. The free electrons' damping isn't calculated, but taken as 0.1 eV. The transitions between bands are smeared by 0.1 eV, and their lifetimes, which would smooth peaks and dips, are left out.", "A reflectance is a flat surface's at normal incidence, and the colour is that of its mirror reflection in daylight. They and ε are means over polarisations. The film is free-standing and has that mean ε, and the sunlight is AM1.5G. The sphere is far smaller than the wavelength, and a value for a range is a mean over photon energy.", "r²SCAN+rVV10 misplaces the f levels of La, so the transitions from or to them are unreliable."], "caution": "The crystal's structure or ground state is in some doubt; see the notes after the results.", "structure": {"cell": {"a": 8.944, "b": 4.352, "c": 9.566, "beta": 103.56}, "sites": [["La", "2e", 0.0646, 0.25, 0.3372], ["La", "2e", 0.334, 0.25, 0.9772], ["La", "2e", 0.6023, 0.25, 0.3409], ["Sb", "2e", 0.6945, 0.25, 0.7307], ["P", "2e", 0.1582, 0.25, 0.644], ["N", "2e", 0.5893, 0.25, 0.1045]], "relaxed_in": "r²SCAN+rVV10", "starting_structure": "a calculated one from the Alexandria database"}, "values": {"unscreened_plasma_energy_of_free_electrons_eV": null, "polarisation_of_plasmon_and_onset": "none, as they are those of the mean ε", "lowest_plasmon_eV": null, "interband_onset_eV": null, "reflectance_percent": {"450 nm": 34, "550 nm": 34, "633 nm": 34, "650 nm": 34}, "permittivity_at_633_nm": {"ε1": 9.3, "ε2": 7.9}, "interband_ε2": {"0.5 eV": 3.1, "0.75 eV": 2.7, "1 eV": 3.0, "1.25 eV": 3.4, "1.5 eV": 6.1, "2 eV": 7.7, "3 eV": 8.5, "5 eV": 7.1}, "colour_CIELAB": {"L*": 65, "a*": 0, "b*": 0, "C*": 0}, "sunlight_absorbed_by_an_opaque_piece_percent": 66, "daylight_through_a_10_nm_film_percent": 44, "width_of_hyperbolic_range_eV": 0.0, "absorption_of_a_small_sphere_in_water_um2_per_um3": {"400 to 700 nm": 10, "700 to 1350 nm": 2.7}, "mean_interband_ε2_from_800_to_2500_nm": 3.5}, "ground_state": {"method": "r²SCAN+rVV10", "program": "dft", "energy_above_hull_meV_per_atom": 108, "magnetic_order": "none"}, "notes_on_the_results": {"notes": ["In this method it is a semimetal, whose few free carriers depend on how the Fermi level is smeared. Their plasma energy comes out about 0.2 eV (0.4 along b, 0.2 along a and 0.0 perpendicular to the ab plane), which is too rough to count as a value, and the plasmon gets none either.", "Up to 8 eV, the mean ε₂ of the transitions between bands has a local peak of 9.3 at 4.3 eV. It is already over 1 at 0.3 eV, the lowest energy that is looked at, so no onset is given.", "At 633 nm, by axis, ε is 7.9 + 12i at 43° from a, 9.7 + 5.1i along b and 10 + 6.1i at 29° from c. Depending on the polarisation, the reflectance runs from 30 to 41%, a contrast of 11 points.", "The absorption of a small sphere of it in water has no strong, clear peak between 0.5 and 5 eV, but rises to 55 μm² per μm³ by 5 eV. The sphere's plasmon needs ε₁ near −3.5 and a small ε₂.", "From 5.49 eV to 6.85 eV, ε₁ is negative for one polarisation and positive for another, and that is the widest of several such stretches. But to count as hyperbolic it has to be larger in size than ε₂ in both, and no such range is 0.05 eV wide. Within that stretch it comes nearest at 6.54 eV, where ε is −0.88 + 5.8i at 3° from a and 0.90 + 5.8i nearly perpendicular to the ab plane.", "The remaining notes are on the crystal's structure and ground state.", "The ground state's bands, in r²SCAN+rVV10, touch or overlap only slightly, and that functional can close a real gap."]}, "run_times": {"this_property": ["r²SCAN+rVV10 single point with independent-particle optics (12 atoms, 168 k-points, 84-point k-mesh for the optics, 228 bands, k·p interpolation between the k-points): 55 s on 16 vCPUs (AMD EPYC)."]}}